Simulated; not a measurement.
{"formula": "CsRb2Bi2Br9", "space_group": "P-3m1", "property": "effective masses", "method": {"name": "r²SCAN+rVV10 without spin–orbit coupling or phonons, as the bare bands' conductivity masses, averaged over each edge's carriers at 300 K", "program": "The DFT code and BoltzTraP2 26.3.1", "known_error": "Without spin–orbit coupling, masses in compounds of Tl, Pb, Bi, Po or At can be far off, and in our tests on two lead chalcogenides were about four times the measured ones or more."}, "notes": ["A carrier's mass is the harmonic mean over directions.", "The distance to the next band is the least at one k-point, among the states within 0.1 eV of the edge.", "Spin–orbit coupling on its heavy atoms can change the masses markedly.", "Coordinates of k are in the reciprocal axes of the conventional cell.", "The remaining notes are on the crystal's structure and ground state.", "Without spin–orbit coupling, the gap in r²SCAN+rVV10 of a compound of Pb, Bi or Po can be far wider than the real one, as it is in PbTe and Bi₂Te₃.", "With spin–orbit coupling a gap in r²SCAN+rVV10 is usually too narrow, so it needn't be nearer the real one than the gap without."], "caution": "Some of these results are doubtful; see the notes after them.", "structure": {"cell": {"a": 7.851, "c": 9.748}, "sites": [["Cs", "1a", 0, 0, 0], ["Rb", "2d", "1/3", "2/3", 0.3436], ["Bi", "2d", "1/3", "2/3", 0.806], ["Br", "3e", 0.5, 0, 0], ["Br", "6i", 0.1637, 0.8363, 0.6562]], "relaxed_in": "r²SCAN+rVV10", "starting_structure": "a calculated one, made by putting other elements into a structure from the Materials Project or the Crystallography Open Database and relaxing it with the learned potential PET-OMat"}, "values": {"electron_mass_mₑ": 0.4, "electron_masses_by_direction_mₑ": {"in the ab plane": 0.34, "along c": 0.63}, "electron_density_of_states_mass_mₑ": 0.42, "effective_density_of_conduction_states_at_300_K_per_cm3": 6.8e+18, "conduction_bottom_at": "Γ", "distance_to_the_next_conduction_band_eV": 0.47, "hole_mass_mₑ": 1.2, "hole_masses_by_direction_mₑ": {"in the ab plane": 2.5, "along c": 0.56}, "hole_density_of_states_mass_mₑ": 3.0, "effective_density_of_valence_states_at_300_K_per_cm3": 1.3e+20, "valence_top_at": "near k = (0.09, 0.09, 0)", "distance_to_the_next_valence_band_eV": 0.54}, "ground_state": {"method": "r²SCAN+rVV10", "program": "dft", "energy_above_hull_meV_per_atom": 18, "magnetic_order": "none"}, "notes_on_the_results": {"notes": ["With spin–orbit coupling the conduction bottom is at A, so the electrons' masses may differ from these.", "The remaining notes are on the crystal's structure and ground state.", "The crystal's relaxation began in space group P321 with 14 atoms in the primitive cell, and ended within 0.03 Å of the higher symmetry of space group P-3m1."]}, "run_times": {"this_property": ["r²SCAN+rVV10 single point with band energies, 5 runs (14 atoms, 18 k-points): from 11 s (bands at 20 k-points) to 75 s (bands at 320 k-points) on 16 vCPUs (Intel Xeon), summing to 3.4 min.", "r²SCAN+rVV10 single point with band energies (14 atoms, 18 k-points, bands at 1 k-point): 12 s on 4 vCPUs (Intel Xeon).", "BoltzTraP2, band interpolation and Boltzmann transport (14 atoms, 5 bands, 296 irreducible k-points): 4 s on 4 vCPUs (AMD EPYC).", "Together these used 55 vCPU-minutes."]}}